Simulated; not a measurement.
{"formula": "Al2O3", "space_group": "R-3c", "property": "relaxed structure and formation energy", "method": {"name": "r²SCAN", "program": "dft", "known_error": "On oxides and halides in our tests, it missed measured formation enthalpies by 0.07 eV per atom and volumes by 1% on average. Its competing phases and elements may have used one too. Put on one zero, their energies agreed within 0.13 meV per atom in nine of ten, but about one magnetic run in fifty ended in another state."}, "notes": ["A learned potential took the relaxation's first steps, and DFT finished it. No distortion of lower symmetry was looked for, except any that an order of spins or orbitals brings, so the crystal may be unstable against one.", "The hull is built from a list of measured and predicted phases of these elements, in the same method. Most of those were relaxed by a learned potential and then loosely by DFT, which in a few left the potential's cell as it was.", "The formation energy is relative to fcc Al and O₂ molecules.", "The gap in r²SCAN is typically 20 to 30% too narrow, by our tests."], "structure": {"cell": {"a": 4.759, "c": 12.995}, "sites": [["Al", "12c", 0, 0, 0.1481], ["O", "18e", 0.3064, 0, 0.25]], "relaxed_in": "r²SCAN", "before_relaxation": {"source": "a measured one from the Crystallography Open Database", "space_group": "R-3c", "cell": {"a": 4.758, "c": 12.99}, "sites": [["Al", "12c", 0, 0, 0.1477], ["O", "18e", 0.3062, 0, 0.25]]}}, "values": {"formation_energy_eV_per_atom": -3.308, "energy_above_hull_meV_per_atom": 0, "cohesive_energy_eV_per_atom": 6.45, "band_gap_eV": 7.14, "gap_is_direct": true, "least_direct_gap_eV": 7.14, "density_g_per_cm3": 3.99, "volume_Å3_per_atom": 8.5, "magnetic_order": "none", "dimensions_of_bonding": 3, "is_polar": false, "nearest_neighbours_Å": {"Al–O": 1.86}, "neighbours": {"Al": "6 O (3 at 1.86 and 3 at 1.97 Å) [AlO₆ octahedron, angles 80 to 101°]", "O": "4 Al (2 at 1.86 and 2 at 1.97 Å)"}, "shortest_distances_of_other_pairs_Å": {"Al–Al": 2.65}, "lowest_mixture_of_other_formulas": [{"formula": "Al5O8", "space_group": "P6_3mc", "share_of_atoms": 0.975, "formation_energy_eV_per_atom": -3.071, "structure_is_from": "the Materials Project"}, {"formula": "Al", "share_of_atoms": 0.025}], "energy_above_that_mixture_meV_per_atom": -313}, "measured": ["Measured at 298 K: a = 4.758 Å and c = 12.990 Å (Schreyer et al., Journal of Applied Crystallography, 2014; COD 2300448). The relaxed volume is 0.1% larger. In the measured cell, the relaxed fractional coordinates put every atom within 0.01 Å of its measured place.", "The measured enthalpy of formation is −3.473 eV per atom, at 298.15 K, taken here to be of the form with space group R-3c (quoted by Jang et al., Nanoscale Research Letters, 2013).", "The measured band gap is 9.57 eV, at an unstated temperature, by vacuum ultraviolet spectroscopy, taken here to be of the form with space group R-3c (quoted by Urquiza et al., arXiv:2301.04199, 2023).", "Another published value of the band gap is 8.81 ± 0.15 eV, at an unstated temperature, by x-ray photoelectron energy loss, on a homoepitaxial film, taken here to be of the form with space group R-3c (Bhuiyan et al., 2021).", "The measured optical gap is about 8.8 eV, at an unstated temperature, taken here to be of the form with space group R-3c (quoted by Moreira et al., ACS Omega, 2026).", "The measured binding energy of the exciton is 0.13 eV, from a model of the critical points, by vacuum ultraviolet spectroscopy (French et al., Journal of the American Ceramic Society, 1994).", "The measured slope of the gap with temperature is −0.85 meV/K, from 293 to 1,700 K, by vacuum ultraviolet spectroscopy (French et al., Journal of the American Ceramic Society, 1994).", "The measured bulk modulus is 254 GPa (quoted by Toher et al., arXiv:1611.05714, 2016).", "The measured isotropic shear modulus is 163.1 GPa (quoted by Toher et al., arXiv:1611.05714, 2016).", "The measured isotropic Young's modulus is 401.2 GPa, at room temperature, by a dynamic method, on a hot-pressed polycrystal (quoted by Wachtman et al., Journal of Research of the National Bureau of Standards Section A: Physics and Chemistry, 1960).", "The measured isotropic Poisson's ratio is 0.235 (quoted by Toher et al., arXiv:1611.05714, 2016).", "The measured hardness is 20 GPa, a Vickers hardness (quoted by Chen et al., arXiv:1102.4063, 2011).", "The measured longitudinal speed of sound is 10.85 km/s, from the elastic constants, on a single crystal (quoted by Kieffer, Reviews of Geophysics and Space Physics, 1979).", "The measured transverse speed of sound is 6.37 km/s, at room temperature, by ultrasonic interferometry, on a polycrystal (Anderson and Schreiber, 1965).", "The measured Debye temperature is 1035 K, from the low-temperature heat capacity, on synthetic sapphire (Fugate and Swenson, Journal of Applied Physics, 1969).", "The measured melting point is 2327 K, from measurements by nine groups (assessed by Hlavac, Pure and Applied Chemistry, 1982).", "The measured heat capacity is 15.8 J/(K·mol of atoms), at 298 K (quoted by the CRC Handbook of Chemistry and Physics, 2000).", "The measured standard entropy is 10.18 J/(K·mol of atoms), at 298 K (quoted by the CRC Handbook of Chemistry and Physics, 2000).", "The measured linear thermal expansion is 5.9 × 10⁻⁶/K, along c, at 300 K, from nine studies' combined data (assessed by White and Roberts, High Temperatures - High Pressures, 1983).", "The measured linear thermal expansion is 5.15 × 10⁻⁶/K, in the basal plane, at 300 K, from nine studies' combined data (assessed by White and Roberts, High Temperatures - High Pressures, 1983).", "The measured Grüneisen parameter is 1.34, at 300 K, from expansion, elasticity and heat capacity (assessed by Pankov et al., Russian Journal of Earth Sciences, 1998).", "The measured thermal conductivity of the lattice is 35.7 W/(m K), along c, at room temperature, by frequency-domain thermoreflectance, on a single crystal (Tang and Dames, arXiv:2007.12984, 2020).", "The measured thermal conductivity of the lattice is 36.3 W/(m K), in the basal plane, at room temperature, by beam-offset frequency-domain thermoreflectance, on a single crystal (Tang and Dames, arXiv:2007.12984, 2020).", "The measured highest Raman-active phonon that isn't an LO mode is 751 cm⁻¹, by Raman spectroscopy, on a polycrystal (Kargar et al., arXiv:1803.08954, 2018).", "The measured static permittivity is 11.59, along c, at 300 K, by the method of substitution, on a single crystal (Fontanella et al., Journal of Applied Physics, 1974).", "The measured static permittivity is 9.39, in the basal plane, at 300 K, by the method of substitution, on a single crystal (Fontanella et al., Journal of Applied Physics, 1974).", "The measured electronic permittivity is 3.04, along c, at room temperature, by spectroscopic ellipsometry, on a single crystal (Hilfiker et al., arXiv:2101.06595, 2021).", "The measured electronic permittivity is 3.07, in the basal plane, at room temperature, by spectroscopic ellipsometry, on a single crystal (Hilfiker et al., arXiv:2101.06595, 2021).", "The measured refractive index is 1.753, for light polarised along c, in the long-wavelength limit, without the lattice's share, from the high-frequency dielectric constant (assessed by Stokey et al., Applied Physics Letters, 2022).", "The measured refractive index is 1.754, for light polarised in the basal plane, in the long-wavelength limit, without the lattice's share, from the high-frequency dielectric constant (assessed by Stokey et al., Applied Physics Letters, 2022).", "The measured quadrupole coupling of its Al atoms is 2.4 MHz, for ²⁷Al, by nuclear magnetic resonance, on a single crystal (quoted by Bräuniger, Molecules, 2024).", "The measured heat of fusion is 22.27 kJ per mole of atoms, at 2,327 K (quoted by Ushakov and Navrotsky, 2013).", "The measured elastic constants are C₁₁ = 497.5 GPa, C₁₂ = 162.7 GPa, C₁₃ = 115.5 GPa, C₃₃ = 503.3 GPa and C₄₄ = 147.4 GPa, on a single crystal (quoted by Mayer et al., Micromachines, 2022).", "A measured enthalpy of formation is usually for about 298 K, and from the elements in their standard states. It includes zero-point motion and the heat that the compound and its elements take up from 0 K, which a calculated formation energy leaves out.", "A measured gap includes the effects of vibrations and of spin–orbit coupling, which usually narrow it, and an optical one is lower again by the exciton's binding. Where the gap is indirect, a value that isn't said to be direct or indirect may be the lowest direct gap.", "Measured: band gap 8.8 eV (α (sapphire)).", "Measured: band gap 8.7 eV (α, single crystal).", "Measured: band gap 8.8 eV (α, 300 K).", "Measured: band gap 8.7 eV (hR10, ceramic, >99% purity).", "Measured: cohesive energy 3052 kJ/mol (α, 0 K, from formation enthalpies).", "Measured: cohesive energy 731 kcal/mol, or 6.34 eV per atom (corundum).", "Measured: density 3.9 g/cm³ (corundum, sapphire).", "Measured: density 4 g/cm³ (corundum, 298 K).", "Measured: formation enthalpy -1675.7 kJ/mol (rhombohedral, 298 K).", "Measured: formation enthalpy -400.4 kcal/mol (α, 298.16 K).", "Measured: formation enthalpy -1675.7 kJ/mol, or -3.4735 eV/atom (α).", "Measured: volume 8.47 Å³/atom (300 K, diffraction).", "Measured: volume 8.50 Å³/atom (diffraction).", "Measured: volume 8.47 Å³/atom (diffraction)."], "notes_on_the_results": {"notes": ["Through its 6 O, Al shares a face with 1 Al, edges with 3 Al, and corners with 9 Al (Al–O–Al 120 to 132°).", "Another structure of this formula, a measured one (COD 1200005) in space group C2/m, lies 20 meV per atom above the crystal.", "The relaxed crystal is itself among the listed phases, one from the Materials Project, and the Materials Project or the COD lists a sample in its space group.", "No moments survive from a start with parallel spins.", "The band gap is direct, at Γ."]}, "run_times": {"relaxation_and_ground_state": ["r²SCAN single point, 2 runs (10 atoms): 3 s (100 k-points, spin-polarised) and 6 s (448 k-points) on 4 vCPUs.", "r²SCAN relaxation (10 atoms, 100 k-points, 5 steps): 5 s on 4 vCPUs (Intel Xeon 6975P-C).", "r²SCAN single point with band energies, 2 runs (10 atoms, 100 k-points): 2 s (bands at 3 k-points) and 6 s (bands at 101 k-points) on 4 vCPUs (Intel Xeon 6975P-C).", "Together these used 88 vCPU-seconds."]}}